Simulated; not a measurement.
{"formula": "ScMgIr4Ga2", "space_group": "P4/mmm", "property": "electric field gradients and quadrupole couplings", "method": {"name": "r²SCAN", "program": "dft", "known_error": "In our tests on 74 crystals, 83 quadrupole couplings of various elements lay typically 10% from the measured ones, and within 25% four times in five, though small ones can be far off."}, "notes": ["Spin–orbit coupling is left out, which can move the gradients at and beside Ir. In our tests it moved some heavy elements' by next to nothing, and Bi's in Bi₂Se₃ by over half."], "caution": "Some of these results are doubtful; see the notes after them.", "values": {"sites": null}, "structure": {"cell": {"a": 4.347, "c": 6.148}, "sites": [["Sc", "1a", 0, 0, 0], ["Mg", "1d", 0.5, 0.5, 0.5], ["Ir", "4i", 0, 0.5, 0.2555], ["Ga", "1b", 0, 0, 0.5], ["Ga", "1c", 0.5, 0.5, 0]], "relaxed_in": "r²SCAN", "starting_structure": "a calculated one from the Open Quantum Materials Database"}, "ground_state": {"method": "r²SCAN", "program": "dft", "energy_above_hull_meV_per_atom": 0, "magnetic_order": "none"}, "notes_on_the_results": {"notes": ["The gradients are for atoms at rest. Vzz is the tensor's principal value of largest size, in 10²¹ V/m², and η its asymmetry. C_Q is the size of eQVzz/h, for ¹⁹¹Ir, which has spin 3/2 and Q = +816 mb (Stone, IAEA, INDC(NDS)-0833, 2021). A site's number counts its element's sites in the structure's order. None is given as a value, since a gradient at Ir didn't settle.", "The gradient at Ir didn't settle, since its Vzz of about −1.68 changes by 0.44 on a coarser mesh of k-points.", "Vzz at other sites: Sc −0.26, Mg +0.06, Ga1 −1.08, Ga2 +1.05.", "At another element's site that isn't called unsure, a coarser mesh of k-points may change the gradient by up to a quarter, or by 0.04 × 10²¹ V/m² where it is small."]}, "run_times": {"this_property": ["r²SCAN single point with electric field gradients (8 atoms, 3,388 k-points, 800 eV cutoff): 42 s on 16 vCPUs (AMD EPYC).", "r²SCAN single point with electric field gradients (8 atoms, 1,694 k-points, 800 eV cutoff): 1.8 min on 4 vCPUs (AMD EPYC).", "Together these used 18 vCPU-minutes."]}}